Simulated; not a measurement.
{"formula": "MoNi3Pt12", "space_group": "P4/mmm", "property": "electric field gradients and quadrupole couplings", "method": {"name": "r²SCAN", "program": "our DFT code", "known_error": "These runs use our DFT code's usual PAW data, as the ground state did."}, "notes": ["The gradients are for atoms at rest. Vzz is the tensor's principal value of largest size. A coupling is the size of eQVzz/h, for the isotope's tabulated quadrupole moment Q (Stone, IAEA, INDC(NDS)-0833, 2021). A site's number counts its element's sites in the structure's order.", "Spin–orbit coupling is left out, which can move the gradients at and beside Pt. In our tests it moved some heavy elements' by next to nothing, and Bi's in Bi₂Se₃ by over half.", "The gradients are those of the magnetic state, whose order, uneven filling of the orbitals or slight distortion can give a site a gradient or an asymmetry that the structure's symmetry forbids. Where it makes a site's atoms differ, the largest is given. An NQR line leaves out the hyperfine field of that order, which would split it.", "The remaining notes are on the crystal's structure and ground state.", "r²SCAN can give a metal moments that are too large, or that the real one lacks, and can choose the wrong order."], "caution": "Some of these results are doubtful; see the notes after them.", "values": {"sites": {"Mo": {"Vzz_1e21_V_per_m2": null}, "Ni1": {"Vzz_1e21_V_per_m2": 4.9, "asymmetry": 0.0, "isotope": "61Ni", "quadrupole_coupling_size_MHz": 19.2, "highest_NQR_line_MHz": 9.6}, "Ni2": {"Vzz_1e21_V_per_m2": -11.3, "asymmetry": 0.0, "isotope": "61Ni", "quadrupole_coupling_size_MHz": 44.4, "highest_NQR_line_MHz": 22.2}, "Pt1": {"Vzz_1e21_V_per_m2": -4.74, "asymmetry": 0.0, "Vzz_axis": "along c"}, "Pt2": {"Vzz_1e21_V_per_m2": -2.23, "asymmetry": 0.0, "Vzz_axis": "along c"}, "Pt3": {"Vzz_1e21_V_per_m2": -2.09, "asymmetry": 0.0, "Vzz_axis": "along c"}, "Pt4": {"Vzz_1e21_V_per_m2": -4.1, "asymmetry": 0.21, "Vzz_axis": "at right angles to c"}, "Pt5": {"Vzz_1e21_V_per_m2": -2.61, "asymmetry": 0.39, "Vzz_axis": "at right angles to c"}}}, "structure": {"cell": {"a": 3.881, "c": 15.433}, "sites": [["Mo", "1a", 0, 0, 0], ["Ni", "1b", 0, 0, 0.5], ["Ni", "2g", 0, 0, 0.2542], ["Pt", "1c", 0.5, 0.5, 0], ["Pt", "1d", 0.5, 0.5, 0.5], ["Pt", "2h", 0.5, 0.5, 0.2522], ["Pt", "4i", 0, 0.5, 0.1263], ["Pt", "4i", 0, 0.5, 0.3767]], "relaxed_in": "r²SCAN", "starting_structure": "a calculated one from the Alexandria database"}, "ground_state": {"method": "r²SCAN", "program": "our DFT code", "energy_above_hull_meV_per_atom": 31, "magnetic_order": "antiferromagnetic"}, "notes_on_the_results": {"notes": ["In 10²¹ V/m², Vzz comes out as +0.89 (asymmetry 0.00) at Mo. That isn't given as a value, since it changes much with the k-points.", "At Pt1, a coarser mesh of k-points changes the gradient by 7%.", "At Pt3, a coarser mesh of k-points changes the gradient by 7%.", "At Pt4, a coarser mesh of k-points changes the gradient by 5%.", "At Pt5, a coarser mesh of k-points changes the gradient by 6%.", "By Löwdin's projections in our DFT code, Pt1's d orbitals hold 8.88 electrons, and dxy + dx²−y² − (dxz + dyz)/2 − dz² is −0.06, with z along the axis of Vzz; Pt4's d orbitals hold 8.92 electrons, and dxy + dx²−y² − (dxz + dyz)/2 − dz² is +0.01, with z along the axis of Vzz; Pt5's d orbitals hold 8.97 electrons, and dxy + dx²−y² − (dxz + dyz)/2 − dz² is +0.10, with z along the axis of Vzz. These counts move charge from anions to cations, so they compare only between sites with like neighbours, and to about 0.03 electron. A positive imbalance makes Vzz more positive, but uneven p orbitals, which aren't counted, often outweigh it.", "The gradient at Pt1, Pt2, Pt3, Pt4 and Pt5 is what is left of large parts that cancel.", "The gradient at Ni1 and Ni2 is less sure than the known error says. In our repeats of gradients over 0.3 × 10²¹ V/m² that passed our other checks, our DFT code's and VASP's sizes differed by over a quarter at 17 of 48 sites of Ni, against 4% of the sites of most other elements.", "At Ni1 and Ni2, a coarser mesh of k-points may change the gradient by up to a quarter, or by 0.04 × 10²¹ V/m² where it is small.", "We haven't compared a gradient at Pt1, Pt2, Pt3, Pt4 and Pt5 with measurement, so the known error doesn't cover it."]}, "run_times": {"this_property": ["Our DFT code, r²SCAN single point with electric field gradients (32 atoms, 256 k-points, spin-polarised): 5.0 min on 16 vCPUs (Intel Xeon).", "Our DFT code, r²SCAN single point with electric field gradients on a coarser k-mesh as a check (32 atoms, 128 k-points, spin-polarised): 3.2 min on 16 vCPUs (Intel Xeon).", "Our DFT code, r²SCAN single point (32 atoms, 432 k-points, spin-polarised): 11 min on 16 vCPUs (Intel Xeon).", "Together these used 5.2 vCPU-hours."]}}